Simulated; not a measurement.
{"formula": "K2Sn2S5", "space_group": "C2/c", "property": "the band gap as a Kohn–Sham gap plus an explicit derivative discontinuity", "method": {"name": "the GLLB-SC potential, starting from the crystal as relaxed in r²SCAN+rVV10", "program": "GPAW 26.7.0", "run_in": "GLLB-SC", "in_general": "Kuisma and colleagues' potential (2010) models exact exchange, and jumps when an electron is added. It runs self-consistently on the ground state's structure, in any antiferromagnetic order, without spin–orbit coupling. Against measured gaps (Tran and Blaha's list, 2017), at measured cells, ours err by 0.35 eV without bias for 29 common s–p semiconductors. They average 0.8 eV too high for 19 wide-gap insulators, and 0.9 too low for four copper(I) compounds. GPAW gives the levels and the discontinuity, and our own scripts find the band edges. Any check in JDFTx uses pseudopotentials from an atomic solver of our own, since it can't read GPAW's files."}, "values": {"band_gap_in_GLLB-SC_in_eV": 2.87, "excess_of_the_least_direct_gap_over_the_band_gap_in_GLLB-SC_in_eV": 0.2}, "structure": {"cell": {"a": 11.04, "b": 7.705, "c": 11.628, "beta": 108.19}, "sites": [["K", "8f", 0.2219, 0.1653, 0.3177], ["Sn", "8f", 0.0934, 0.3419, 0.9416], ["S", "4e", 0, 0.8236, 0.25], ["S", "8f", 0.02, 0.3677, 0.1191], ["S", "8f", 0.1965, 0.0476, 0.0396]], "relaxed_in": "r²SCAN+rVV10", "starting_structure": "a calculated one from the Materials Project"}, "notes_on_the_results": {"notes": ["Band gap in GLLB-SC, by GPAW, on the structure that r²SCAN+rVV10 gave: 2.87 eV, indirect, from the zone-boundary point k = (1, 0, 0) to Γ. The least direct gap is 3.07 eV, at Γ. Here k is in the reciprocal axes of the conventional cell.", "The Kohn–Sham levels lie 1.99 eV apart, and the derivative discontinuity raises the empty ones by 0.87 eV.", "Band gap in r²SCAN+rVV10 itself, by our DFT code in the ground state: 1.88 eV, indirect, from the zone-boundary point k = (1, 0, 0) to Γ."]}, "run_times": {"this_calculation": ["GPAW, GLLB-SC ground state and band-edge search (18 atoms, 24 k-points): 12 min on 16 vCPUs (AMD EPYC)."]}}